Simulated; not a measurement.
{"material": "amorphous Sm₀.₆Ga₀.₄O₁.₅ on 4H-SiC", "family": "amorphous insulators on GaN and silicon carbide", "design": {"channel": "4H-SiC", "host": "Sm", "guest": "Ga", "share": 0.4, "nitrogen": 0}, "what": "one cell of amorphous Sm₀.₆Ga₀.₄O₁.₅", "formula": "Ga17Sm25O63", "method": "Quenched from the melt with the learned potential PET-MAD, which also gave the vibrations, and relaxed with its cell in r²SCAN (our DFT code). The gap with vibrations is from one snapshot, so its difference from the gap at rest is noisy. A gap is at Γ. It passes over one filled level for every 20 anions, and up to as many empty ones that are spread over fewer than ten atoms. The optical permittivity is from r²SCAN in VASP.", "check_against_measurements": {"summary": "Barriers for holes were compared with 18 photoemission values from three groups, mostly of simple oxides on GaN. A change of insulator within one group's values was 0.63 eV off, against 1.03 eV for predicting no change, but among the metal oxides alone it was hardly better than predicting no change. Barriers for electrons failed the same check (1.6 eV off, no better than no change), and oxynitrides, the interface's own dipole and the other properties are unchecked.", "properties": {"barrier for holes": {"bar": "missed, with an error in a change of 0.63 eV, where 0.5 was allowed and predicting no change gives 1.03", "least_change_taken_as_resolved": "0.65 eV"}}, "failed": {"barrier for electrons": "an error in a change of 1.63 eV, against a bar of 0.50 and 1.60 for predicting no change"}}, "known_limit": "Against 12 measured cases on GaN and SiC, ten of this method's conduction edges were within about 0.8 eV, as often high as low. MgO's was about 3 eV too low, and that of an oxide of Al and Ti 1.5 eV too high. So a change in the barrier for electrons between insulators was no better than predicting none. Where our DFT code holds a lanthanide's 4f shell in the core, it uses pslibrary's PAW files with an added f projector. That projector was set by agreement with VASP, so a repeat in VASP isn't wholly independent.", "caveats": ["The learned potential treated Sm as Y. DFT has Sm with its 4f shell in the core, so the edges leave out any 4f levels.", "By our own rule, a cell is partly crystallised if its cations' strongest Bragg peak is over half a perfect crystal's. Glassy ones have 0.15 to 0.4 of it, and some lie between.", "The hybrid's gaps of these glasses can miss those of real films by about 2 eV either way. Silica's is 9.9 eV against a measured 8.9 (Afanas'ev and Stesmans, 2000), and MgO's barriers on GaN are 2.3 eV for holes and 0.1 for electrons, against a measured 1.2 and 2.8 (Supardan and colleagues, 2019)."], "quench_ps": 15.0, "partly_crystallised": false, "density_g_cm3": 6.574, "optical_permittivity_zz": 3.802, "gap_ev": {"r2scan": 3.475, "hse06": 4.5, "dielectric_dependent_pbe0": 5.356, "dielectric_dependent_pbe0_with_vibrations": 5.161}, "cations": {"Ga": {"anions_around": 4.353, "median_bond_angstrom": 1.883}, "Sm": {"anions_around": 6.6, "median_bond_angstrom": 2.383}}, "largest_force_left_ev_angstrom": 0.047, "structure_from_learned_potential": {"lattice_angstrom": [[11.312, 0.0, 0.0], [0.0, 11.312, 0.0], [0.0, 0.0, 11.312]], "sites_fractional": [["O", 0.3534, 0.5402, 0.9644], ["Ga", 0.6815, 0.2452, 0.3183], ["Sm", 0.2233, 0.897, 0.9054], ["Sm", 0.7146, 0.0861, 0.0736], ["Ga", 0.0967, 0.6664, 0.695], ["Ga", 0.6775, 0.4, 0.9328], ["O", 0.0465, 0.5371, 0.6097], ["O", 0.4947, 0.8283, 0.2245], ["O", 0.8599, 0.1608, 0.9344], ["O", 0.5718, 0.1566, 0.2201], ["O", 0.3355, 0.0052, 0.2458], ["O", 0.6458, 0.6569, 0.2715], ["Sm", 0.8627, 0.839, 0.7775], ["Sm", 0.5141, 0.345, 0.153], ["O", 0.1565, 0.7743, 0.4783], ["Sm", 0.9583, 0.8372, 0.496], ["Ga", 0.3411, 0.2851, 0.4057], ["Sm", 0.9452, 0.267, 0.0969], ["Ga", 0.9805, 0.0189, 0.9813], ["Ga", 0.072, 0.0911, 0.7169], ["O", 0.6314, 0.1795, 0.4572], ["O", 0.3708, 0.4145, 0.7122], ["O", 0.1361, 0.0427, 0.5695], ["O", 0.1345, 0.5882, 0.0812], ["O", 0.114, 0.0968, 0.3022], ["Ga", 0.7724, 0.8041, 0.0513], ["Sm", 0.4989, 0.0315, 0.3643], ["O", 0.8002, 0.2298, 0.2149], ["O", 0.5796, 0.0151, 0.9539], ["Sm", 0.5519, 0.3219, 0.6387], ["O", 0.0191, 0.8024, 0.6715], ["O", 0.9189, 0.0634, 0.1288], ["Sm", 0.7772, 0.1036, 0.5582], ["O", 0.4402, 0.3887, 0.4812], ["O", 0.0897, 0.6712, 0.8645], ["Sm", 0.4978, 0.6514, 0.0974], ["O", 0.0852, 0.3446, 0.2096], ["Sm", 0.9344, 0.5426, 0.9196], ["Sm", 0.5281, 0.8513, 0.8691], ["O", 0.2563, 0.638, 0.6986], ["O", 0.8293, 0.6495, 0.8014], ["O", 0.0906, 0.9013, 0.0495], ["O", 0.6079, 0.262, 0.9925], ["Sm", 0.3881, 0.7567, 0.6133], ["Sm", 0.2473, 0.4533, 0.1638], ["O", 0.8665, 0.4342, 0.0611], ["O", 0.6333, 0.7466, 0.9943], ["O", 0.5671, 0.6995, 0.5441], ["O", 0.3394, 0.2862, 0.2435], ["Sm", 0.0522, 0.1987, 0.4646], ["Sm", 0.4562, 0.1534, 0.9127], ["O", 0.2419, 0.7806, 0.2469], ["O", 0.3191, 0.2849, 0.0085], ["O", 0.1171, 0.4195, 0.8965], ["Sm", 0.0526, 0.7492, 0.155], ["Ga", 0.4266, 0.5201, 0.8182], ["O", 0.3692, 0.1367, 0.4581], ["Ga", 0.3554, 0.8727, 0.154], ["Sm", 0.5378, 0.5462, 0.4116], ["O", 0.3675, 0.7942, 0.0109], ["O", 0.8764, 0.6815, 0.0815], ["O", 0.9461, 0.3555, 0.4386], ["Sm", 0.7752, 0.5313, 0.1942], ["O", 0.8402, 0.9166, 0.9546], ["O", 0.9163, 0.5608, 0.3277], ["O", 0.0093, 0.8681, 0.3068], ["O", 0.7091, 0.2149, 0.6996], ["O", 0.1988, 0.3186, 0.4777], ["O", 0.4648, 0.1674, 0.7241], ["O", 0.7393, 0.9015, 0.1805], ["Ga", 0.9647, 0.0209, 0.2742], ["Sm", 0.2533, 0.4784, 0.5757], ["Ga", 0.0314, 0.4441, 0.328], ["Sm", 0.8706, 0.5171, 0.5218], ["O", 0.3176, 0.0343, 0.9975], ["O", 0.581, 0.4498, 0.8072], ["O", 0.3791, 0.9176, 0.4994], ["O", 0.8207, 0.9293, 0.6076], ["O", 0.6513, 0.9079, 0.4227], ["O", 0.2051, 0.1732, 0.771], ["O", 0.8148, 0.7072, 0.5288], ["O", 0.6609, 0.8225, 0.725], ["O", 0.3561, 0.6199, 0.4677], ["Ga", 0.6465, 0.8183, 0.2836], ["Ga", 0.6884, 0.8162, 0.5567], ["Ga", 0.8365, 0.2387, 0.7936], ["Sm", 0.2148, 0.9433, 0.3925], ["O", 0.9054, 0.0653, 0.4186], ["O", 0.6401, 0.4034, 0.296], ["O", 0.0406, 0.9802, 0.8294], ["O", 0.677, 0.477, 0.564], ["O", 0.8162, 0.396, 0.8381], ["O", 0.9457, 0.1843, 0.6694], ["Ga", 0.1875, 0.2708, 0.9032], ["Ga", 0.2351, 0.6763, 0.3756], ["O", 0.4825, 0.6688, 0.7792], ["O", 0.1724, 0.5314, 0.3352], ["Ga", 0.1954, 0.5653, 0.9287], ["Sm", 0.3336, 0.0653, 0.6374], ["Sm", 0.2377, 0.1428, 0.1426], ["Sm", 0.6599, 0.6133, 0.711], ["O", 0.0953, 0.1726, 0.0036], ["O", 0.4236, 0.5173, 0.218], ["O", 0.6197, 0.4942, 0.0572], ["O", 0.3599, 0.9068, 0.7584]]}, "structure_after_r2scan": {"lattice_angstrom": [[11.505, -0.041, -0.112], [-0.041, 11.491, -0.232], [-0.112, -0.232, 11.378]], "sites_fractional": [["O", 0.355, 0.5309, 0.9549], ["Ga", 0.7244, 0.2329, 0.3253], ["Sm", 0.215, 0.8731, 0.8986], ["Sm", 0.7138, 0.0833, 0.0719], ["Ga", 0.0954, 0.649, 0.6971], ["Ga", 0.6616, 0.3912, 0.9367], ["O", 0.0414, 0.5209, 0.6095], ["O", 0.4943, 0.8499, 0.2174], ["O", 0.8568, 0.144, 0.9262], ["O", 0.5981, 0.1456, 0.2341], ["O", 0.3249, 0.0126, 0.2609], ["O", 0.6431, 0.6722, 0.2697], ["Sm", 0.8713, 0.8344, 0.7668], ["Sm", 0.5461, 0.3367, 0.1781], ["O", 0.1552, 0.7584, 0.457], ["Sm", 0.9578, 0.7714, 0.4755], ["Ga", 0.3489, 0.2823, 0.4037], ["Sm", 0.9414, 0.2774, 0.0784], ["Ga", 0.9746, 0.0187, 0.9776], ["Ga", 0.0646, 0.0868, 0.7148], ["O", 0.6444, 0.1952, 0.462], ["O", 0.3709, 0.4187, 0.6971], ["O", 0.1254, 0.05, 0.5668], ["O", 0.148, 0.5941, 0.0806], ["O", 0.0947, 0.095, 0.315], ["Ga", 0.7734, 0.8044, 0.0484], ["Sm", 0.4973, 0.0377, 0.3683], ["O", 0.7752, 0.2682, 0.1744], ["O", 0.5652, 0.0128, 0.9667], ["Sm", 0.545, 0.3105, 0.623], ["O", 0.0273, 0.7831, 0.6622], ["O", 0.9195, 0.0762, 0.1299], ["Sm", 0.7725, 0.0913, 0.5601], ["O", 0.4348, 0.4033, 0.4682], ["O", 0.0979, 0.6621, 0.8644], ["Sm", 0.4977, 0.6541, 0.0974], ["O", 0.106, 0.3236, 0.2001], ["Sm", 0.9396, 0.5489, 0.9413], ["Sm", 0.5282, 0.8506, 0.8677], ["O", 0.2532, 0.6426, 0.6873], ["O", 0.8366, 0.6451, 0.8123], ["O", 0.0773, 0.9004, 0.0427], ["O", 0.592, 0.2592, 0.9933], ["Sm", 0.3834, 0.7643, 0.6065], ["Sm", 0.2622, 0.4389, 0.1503], ["O", 0.9428, 0.47, 0.1355], ["O", 0.6359, 0.7423, 0.9916], ["O", 0.5641, 0.7079, 0.5468], ["O", 0.3574, 0.2726, 0.2439], ["Sm", 0.0428, 0.2155, 0.4644], ["Sm", 0.4381, 0.1476, 0.9242], ["O", 0.2449, 0.7879, 0.2384], ["O", 0.2996, 0.2761, 0.0123], ["O", 0.1105, 0.4142, 0.909], ["Sm", 0.0535, 0.7557, 0.1574], ["Ga", 0.4287, 0.5182, 0.8096], ["O", 0.409, 0.1656, 0.4896], ["Ga", 0.3558, 0.8948, 0.1415], ["Sm", 0.5442, 0.5527, 0.4138], ["O", 0.3689, 0.7881, 0.0078], ["O", 0.874, 0.6859, 0.0836], ["O", 0.9451, 0.3676, 0.3916], ["Sm", 0.7788, 0.5367, 0.2122], ["O", 0.8365, 0.9136, 0.9537], ["O", 0.9273, 0.5966, 0.3537], ["O", 0.9908, 0.8815, 0.3136], ["O", 0.7123, 0.2217, 0.7018], ["O", 0.2072, 0.3058, 0.4717], ["O", 0.4651, 0.1699, 0.7393], ["O", 0.7445, 0.9024, 0.181], ["Ga", 0.945, 0.0284, 0.2768], ["Sm", 0.256, 0.4848, 0.5535], ["Ga", 0.0271, 0.4576, 0.2855], ["Sm", 0.8619, 0.4961, 0.5195], ["O", 0.3077, 0.0105, 0.024], ["O", 0.582, 0.4503, 0.8122], ["O", 0.3676, 0.9303, 0.5022], ["O", 0.8363, 0.91, 0.5782], ["O", 0.6477, 0.9101, 0.4276], ["O", 0.1947, 0.1726, 0.7734], ["O", 0.7966, 0.6825, 0.5549], ["O", 0.6679, 0.8351, 0.722], ["O", 0.3583, 0.6291, 0.4508], ["Ga", 0.6432, 0.8319, 0.2783], ["Ga", 0.6912, 0.813, 0.5549], ["Ga", 0.8344, 0.2341, 0.8008], ["Sm", 0.198, 0.9398, 0.3943], ["O", 0.8576, 0.1248, 0.3806], ["O", 0.6717, 0.4083, 0.324], ["O", 0.0318, 0.9761, 0.8209], ["O", 0.6684, 0.4714, 0.5736], ["O", 0.8237, 0.3757, 0.9005], ["O", 0.9411, 0.1845, 0.6727], ["Ga", 0.1738, 0.265, 0.9068], ["Ga", 0.2419, 0.6728, 0.3514], ["O", 0.4787, 0.6664, 0.7752], ["O", 0.1743, 0.5267, 0.3207], ["Ga", 0.1989, 0.5574, 0.9312], ["Sm", 0.3266, 0.0759, 0.6416], ["Sm", 0.215, 0.1449, 0.1564], ["Sm", 0.663, 0.6148, 0.7147], ["O", 0.0852, 0.161, 0.9934], ["O", 0.4387, 0.5102, 0.2168], ["O", 0.6394, 0.4898, 0.0675], ["O", 0.3551, 0.9159, 0.7642]]}, "run_times": ["r²SCAN and HSE06 on the channel's crystal in our DFT code (8 atoms): 8 s on 16 vCPUs (Intel Xeon).", "melt, quench and vibrations of the glass with PET-MAD, 6 runs (105 atoms): 1,373 to 2,282 s each on 4 vCPUs (AMD EPYC).", "r²SCAN relaxation of the glass in our DFT code, 6 runs (105 atoms): 150 to 548 s each on 16 vCPUs (AMD EPYC, Intel Xeon).", "levels of the glass in our DFT code, once with HSE06 and twice with dielectric-dependent PBE0, 6 runs (105 atoms): 307 to 929 s each on 16 vCPUs (AMD EPYC, Intel Xeon).", "melt and quench of the insulator on the channel with PET-MAD, 10 runs (280 atoms): 977 to 1,417 s each on 16 vCPUs (AMD EPYC, Intel Xeon).", "r²SCAN relaxation of the stack in our DFT code, 10 runs (376 atoms): 235 to 572 s each on 16 vCPUs (AMD EPYC, Intel Xeon)."]}